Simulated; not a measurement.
{"formula": "FeTiO3", "space_group": "Cmcm", "property": "relaxed structure and formation energy", "method": {"name": "r²SCAN+U (U = 2.5 eV on Fe and 1.4 eV on Ti)", "program": "dft", "known_error": "On oxides and halides with a U in our tests, it missed measured formation enthalpies by 0.03 eV per atom and volumes by 1% on average. Its competing phases and elements may have used any of our builds. Put on one zero, their energies agreed within 0.13 meV per atom in nine of ten, but about one magnetic run in fifty ended in another state."}, "notes": ["The hull is built from a list of measured and predicted phases of these elements, in the same method. Most of those were relaxed by a learned potential and then loosely by DFT, which in a few left the potential's cell as it was.", "The energies of the metals with a U, and of O₂, F₂ and Cl₂, each have a shift that is fitted to measured formation enthalpies.", "A label such as O1 counts that element's sites, in the structure's order.", "The formation energy is relative to Fe's fitted energy, Ti's fitted energy and O₂'s fitted energy.", "Its gap is called direct or indirect in the zone of the magnetic cell, which is twice as large as the crystal's primitive cell and folds its bands.", "In our tests on oxides, the gap in r²SCAN with a U missed measured ones by 0.5 eV on average, and was about as often too wide as too narrow.", "r²SCAN+U can choose the wrong magnetic order, or give one to a crystal that really has none."], "caution": "Some of these results are doubtful; see the notes after them.", "values": {"formation_energy_eV_per_atom": -2.516, "energy_above_hull_meV_per_atom": 76, "band_gap_eV": 1.92, "gap_is_direct": false, "least_direct_gap_eV": 1.98, "density_g_per_cm3": 3.41, "volume_Å3_per_atom": 14.79, "magnetic_order": "antiferromagnetic", "kind_of_order_is_decided_in_this_method": true, "net_moment_μB_per_formula_unit": 0.0, "dimensions_of_bonding": 3, "is_polar": false, "nearest_neighbours_Å": {"Ti–O": 1.72, "Fe–O": 1.89}, "neighbours": {"Fe": "5 O (1 at 1.89 and 4 at 2.14 Å) [FeO₅ square pyramid]", "Ti": "5 O (1 at 1.72 and 4 at 1.96 Å) [TiO₅ square pyramid]", "O1": "1 Ti at 1.72 Å and 1 Fe at 1.89 Å (Ti–O–Fe 180°)", "O2": "2 Ti at 1.96 Å and 2 Fe at 2.14 Å"}, "shortest_distances_of_other_pairs_Å": {"Ti–Ti": 2.99, "Fe–Ti": 3.1, "Fe–Fe": 3.23}, "lowest_mixture_of_other_formulas": [{"formula": "FeTi2O5", "space_group": "Cmcm", "share_of_atoms": 0.533, "formation_energy_eV_per_atom": -2.857, "structure_is_from": "the Materials Project"}, {"formula": "Fe2TiO4", "space_group": "P4_3", "share_of_atoms": 0.467, "formation_energy_eV_per_atom": -2.259, "structure_is_by_analogy": true}], "energy_above_that_mixture_meV_per_atom": 62}, "measured": ["Measured on FeTiO3 (ilmenite, R-3): density 4.786 g/cm³ (from unit cell).", "Measured on FeTiO3 (ilmenite, R-3): density 4.79 g/cm³ (298 K, X-ray density).", "Measured on FeTiO3 (ilmenite, R-3): density 4.7 g/cm³.", "Measured on FeTiO3 (trigonal, R-3): formation enthalpy -1235 kJ/mol, or -2.56 eV/atom (298 K).", "Measured on FeTiO3 (trigonal, R-3): formation enthalpy -1237.6 kJ/mol (298 K).", "Measured on FeTiO3 (ilmenite, R-3): formation enthalpy -1231.9 kJ/mol (298 K, internally consistent dataset, optimised value).", "Measured on TiFeO3 (R-3): volume 10.53 Å³/atom (diffraction)."], "structure": {"cell": {"a": 5.331, "b": 10.402, "c": 5.334}, "sites": [["Fe", "4c", 0, 0.0875, 0.25], ["Ti", "4c", 0, 0.4348, 0.25], ["O", "4c", 0, 0.2695, 0.25], ["O", "8e", 0.2625, 0, 0]], "relaxed_in": "r²SCAN+U (U = 2.5 eV on Fe and 1.4 eV on Ti)", "before_relaxation": {"source": "a calculated one from the Materials Project", "space_group": "P-1", "cell": {"a": 5.43, "b": 5.492, "c": 6.052, "alpha": 84.66, "beta": 64.79, "gamma": 83.42}, "sites": [["Fe", "2i", 0.0498, 0.1784, 0.2751], ["Ti", "2i", 0.4195, 0.2521, 0.616], ["O", "2i", 0.2531, 0.5652, 0.5662], ["O", "2i", 0.2654, 0.0435, 0.4815], ["O", "2i", 0.2851, 0.2021, 0.9324]]}}, "notes_on_the_results": {"notes": ["DFT reaches this structure both by itself and after a learned potential has taken the relaxation's first steps. No distortion of lower symmetry was looked for, except any that an order of spins or orbitals brings, so the crystal may be unstable against one.", "The crystal's relaxation began in space group P-1 with 10 atoms in the primitive cell, and ended within 0.03 Å of the higher symmetry of space group Cmcm.", "Through its 5 O, Fe shares edges with 2 Fe and 2 Ti, and corners with 5 Ti. Through its 5 O, Ti shares edges with 2 Fe and 2 Ti, and corners with 5 Fe.", "The crystal lies 76 meV per atom above another structure of this formula, one from the Materials Project in space group P-1. That structure has a formation energy of −2.592 eV per atom and 10.6 Å³ per atom, and is listed with 10 atoms in its primitive cell. On its own mesh of k-points, that structure's gap is 1.8 eV in r²SCAN+U (a full calculation may find another magnetic order, and a gap that differs by about 1 eV).", "Occupations of the d shells' natural orbitals, out of 1 for each spin, with U = 2.5 eV on Fe and 1.4 eV on Ti: Fe, majority 1.00, 0.99 × 4 and minority 0.98, 0.09, 0.07, 0.06 × 2; Ti, majority 0.28, 0.26, 0.24 × 2, 0.12 and minority 0.27 × 2, 0.23 × 2, 0.12.", "The electrons with a U may settle in several states, and this is the lowest that a search found in this cell."]}, "run_times": {"relaxation_and_ground_state": ["The learned potential PET-OMat, first guess at the structure, which DFT may not use (10 atoms): 9 s on 4 vCPUs (AMD EPYC).", "r²SCAN+U single point, 21 runs: from 8 s (10 atoms, 48 k-points, light settings) to 40 s (20 atoms, 24 k-points, spin-polarised, light settings) on 4 vCPUs (Intel Xeon), summing to 7.9 min.", "r²SCAN+U single point, 2 runs (20 atoms, spin-polarised, light settings): 12 s (60 k-points) and 22 s (75 k-points) on 16 vCPUs (AMD EPYC).", "r²SCAN+U search for the lowest filling of the orbitals, 3 runs (spin-polarised, light settings): from 19 s (20 atoms, 8 k-points) to 2.9 min (10 atoms, 3×3×3 k-mesh) on 4 vCPUs (Intel Xeon), summing to 5.0 min.", "r²SCAN+U relaxation, 8 runs (spin-polarised): from 13 s (20 atoms, 36 k-points, 5 steps) to 22 s (10 atoms, 280 k-points, 2 steps) on 16 vCPUs (AMD EPYC), summing to 2.3 min.", "r²SCAN+U relaxation (10 atoms, 48 k-points, spin-polarised, 2 steps): 67 s on 16 vCPUs (AMD EPYC).", "r²SCAN+U single point, 5 runs (spin-polarised, light settings): from 27 s to 60 s (both of those: 10 atoms, 120 k-points) on 16 vCPUs, summing to 3.9 min.", "r²SCAN+U single point with band energies, 2 runs (20 atoms, 144 k-points, spin-polarised): 19 s (bands at 22 k-points) and 27 s (bands at 140 k-points) on 16 vCPUs (AMD EPYC).", "Together these used 3.2 vCPU-hours."]}}